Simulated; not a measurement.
{"series": "Ions by the loss of X from Te(O)X2, in the gas", "what_changes": "the ligand X", "about": "These values are gathered from the members' own records, and the series may have further members that aren't given here. A pair of members is compared in the methods that have both. The methods disagree on it if two put it in opposite orders, each by more than any stated margin, and it's otherwise too close to tell if one is within that margin. Signs are counted likewise. A percentage is null where the mean size is within the margin. Agreement between methods doesn't show that they're right.", "quantities": [{"quantity": "the threshold at 0 K of dissociative attachment, with the electron on what is lost, in eV", "methods_and_checks": ["A threshold is the least energy that an electron has to bring for the parts at rest, with no barrier or resonance calculated, and a negative one means that the step gives out energy. Single points in PySCF, in a triple-zeta basis with diffuse functions (quadruple zeta for CCSD(T)), on ωB97X-D3(BJ) structures, with a shared spin–orbit shift and, unless the value is vertical, zero-point energy. A member may never have been made. Each ion has the lowest form that any start reached. Other isomers weren't searched for, and may lie lower. Thresholds of attachment aren't checked against measurements."], "members": [{"member": "e⁻ + TeOF2 → TeOF + F⁻ (X = F)", "ωB97M-V": 0.73, "PBE0-D3(BJ)": 0.74, "r²SCAN-D4": 0.81, "B2GP-PLYP-D3(BJ)": 0.72, "CCSD(T)": 0.87}, {"member": "e⁻ + TeOCl2 → TeOCl + Cl⁻ (X = Cl)", "ωB97M-V": -1.0, "PBE0-D3(BJ)": -0.9, "r²SCAN-D4": -0.91, "B2GP-PLYP-D3(BJ)": -0.89, "CCSD(T)": -0.88}, {"member": "e⁻ + TeOBr2 → TeOBr + Br⁻ (X = Br)", "ωB97M-V": -1.29, "PBE0-D3(BJ)": -1.16, "r²SCAN-D4": -1.18, "B2GP-PLYP-D3(BJ)": -1.12, "CCSD(T)": -1.19}, {"member": "e⁻ + TeO(OH)2 → TeO(OH) + OH⁻ (X = OH, hydroxo)", "ωB97M-V": 1.45, "PBE0-D3(BJ)": 1.48, "r²SCAN-D4": 1.45, "B2GP-PLYP-D3(BJ)": 1.4, "CCSD(T)": 1.49}], "agreement": {"margin": 0.05, "all methods": {"on_each_member's_sign": {"agree": 4, "disagree": 0}, "on_each_pair's_order": {"agree": 6, "disagree": 0}}, "PBE0-D3(BJ) against ωB97M-V": {"on_each_member's_sign": {"agree": 4, "disagree": 0}, "on_each_pair's_order": {"agree": 6, "disagree": 0}, "mean_difference": 0.0675, "mean_absolute_difference_as_percent_of_the_mean_size": 6.0, "mean_absolute_difference_in_changes_between_members_as_percent_of_their_mean_size": 4.3}, "r²SCAN-D4 against ωB97M-V": {"on_each_member's_sign": {"agree": 4, "disagree": 0}, "on_each_pair's_order": {"agree": 6, "disagree": 0}, "mean_difference": 0.07, "mean_absolute_difference_as_percent_of_the_mean_size": 6.3, "mean_absolute_difference_in_changes_between_members_as_percent_of_their_mean_size": 3.4}, "B2GP-PLYP-D3(BJ) against ωB97M-V": {"on_each_member's_sign": {"agree": 4, "disagree": 0}, "on_each_pair's_order": {"agree": 6, "disagree": 0}, "mean_difference": 0.055, "mean_absolute_difference_as_percent_of_the_mean_size": 7.6, "mean_absolute_difference_in_changes_between_members_as_percent_of_their_mean_size": 7.8}, "CCSD(T) against ωB97M-V": {"on_each_member's_sign": {"agree": 4, "disagree": 0}, "on_each_pair's_order": {"agree": 6, "disagree": 0}, "mean_difference": 0.1, "mean_absolute_difference_as_percent_of_the_mean_size": 8.9, "mean_absolute_difference_in_changes_between_members_as_percent_of_their_mean_size": 3.2}}}, {"quantity": "the threshold at 0 K of dissociative ionisation, in eV", "methods_and_checks": ["A threshold is the least energy that an electron has to bring for the parts at rest, with no barrier or resonance calculated, and a negative one means that the step gives out energy. Single points in PySCF, in a triple-zeta basis with diffuse functions (quadruple zeta for CCSD(T)), on ωB97X-D3(BJ) structures, with a shared spin–orbit shift and, unless the value is vertical, zero-point energy. A member may never have been made. Each ion has the lowest form that any start reached. Other isomers weren't searched for, and may lie lower. The check that follows covers only the members that are marked as within it. On 16 measured thresholds of dissociative ionisation (of halomethanes, three hydrides and three carbonyls), ωB97M-V is off by a mean of 0.25 eV (2.1%), which passes the limit of 3% that was set beforehand, as do its trends."], "members": [{"member": "e⁻ + TeOF2 → TeOF⁺ + F + 2 e⁻ (X = F)", "ωB97M-V": 13.53, "PBE0-D3(BJ)": 13.48, "r²SCAN-D4": 13.56, "B2GP-PLYP-D3(BJ)": 13.34, "CCSD(T)": 13.46}, {"member": "e⁻ + TeOCl2 → TeOCl⁺ + Cl + 2 e⁻ (X = Cl)", "ωB97M-V": 11.8, "PBE0-D3(BJ)": 11.86, "r²SCAN-D4": 11.84, "B2GP-PLYP-D3(BJ)": 11.59, "CCSD(T)": 11.65}, {"member": "e⁻ + TeOBr2 → TeOBr⁺ + Br + 2 e⁻ (X = Br)", "ωB97M-V": 11.01, "PBE0-D3(BJ)": 11.17, "r²SCAN-D4": 11.16, "B2GP-PLYP-D3(BJ)": 10.92, "CCSD(T)": 10.92}, {"member": "e⁻ + TeO(OH)2 → TeO(OH)⁺ + OH + 2 e⁻ (X = OH, hydroxo)", "ωB97M-V": 11.94, "PBE0-D3(BJ)": 11.88, "r²SCAN-D4": 11.82, "B2GP-PLYP-D3(BJ)": 11.73, "CCSD(T)": 11.87}], "agreement": {"margin": 0.05, "all methods": {"on_each_member's_sign": {"agree": 4, "disagree": 0}, "on_each_pair's_order": {"agree": 5, "disagree": 0, "too_close_to_tell": 1}}, "PBE0-D3(BJ) against ωB97M-V": {"on_each_member's_sign": {"agree": 4, "disagree": 0}, "on_each_pair's_order": {"agree": 5, "disagree": 0, "too_close_to_tell": 1}, "mean_difference": 0.0275, "mean_absolute_difference_as_percent_of_the_mean_size": 0.7, "mean_absolute_difference_in_changes_between_members_as_percent_of_their_mean_size": 10.0}, "r²SCAN-D4 against ωB97M-V": {"on_each_member's_sign": {"agree": 4, "disagree": 0}, "on_each_pair's_order": {"agree": 5, "disagree": 0, "too_close_to_tell": 1}, "mean_difference": 0.025, "mean_absolute_difference_as_percent_of_the_mean_size": 0.7, "mean_absolute_difference_in_changes_between_members_as_percent_of_their_mean_size": 10.6}, "B2GP-PLYP-D3(BJ) against ωB97M-V": {"on_each_member's_sign": {"agree": 4, "disagree": 0}, "on_each_pair's_order": {"agree": 6, "disagree": 0}, "mean_difference": -0.175, "mean_absolute_difference_as_percent_of_the_mean_size": 1.4, "mean_absolute_difference_in_changes_between_members_as_percent_of_their_mean_size": 4.9}, "CCSD(T) against ωB97M-V": {"on_each_member's_sign": {"agree": 4, "disagree": 0}, "on_each_pair's_order": {"agree": 6, "disagree": 0}, "mean_difference": -0.095, "mean_absolute_difference_as_percent_of_the_mean_size": 0.8, "mean_absolute_difference_in_changes_between_members_as_percent_of_their_mean_size": 3.4}}}, {"quantity": "the threshold at 0 K of dissociative attachment, with the electron on what remains, in eV", "methods_and_checks": ["A threshold is the least energy that an electron has to bring for the parts at rest, with no barrier or resonance calculated, and a negative one means that the step gives out energy. Single points in PySCF, in a triple-zeta basis with diffuse functions (quadruple zeta for CCSD(T)), on ωB97X-D3(BJ) structures, with a shared spin–orbit shift and, unless the value is vertical, zero-point energy. A member may never have been made. Each ion has the lowest form that any start reached. Other isomers weren't searched for, and may lie lower. Thresholds of attachment aren't checked against measurements."], "members": [{"member": "e⁻ + TeOF2 → TeOF⁻ + F (X = F)", "ωB97M-V": 2.08, "PBE0-D3(BJ)": 2.07, "r²SCAN-D4": 2.3, "B2GP-PLYP-D3(BJ)": 2.13, "CCSD(T)": 2.23}, {"member": "e⁻ + TeOCl2 → TeOCl⁻ + Cl (X = Cl)", "note": "The methods disagree on the spin of TeOCl⁻: the triplet is lower in r²SCAN-D4, by up to 0.05 eV. The relaxed TeOCl⁻ is taken as the singlet in every method.", "ωB97M-V": 0.35, "PBE0-D3(BJ)": 0.5, "r²SCAN-D4": 0.61, "B2GP-PLYP-D3(BJ)": 0.38, "CCSD(T)": 0.4}, {"member": "e⁻ + TeOBr2 → TeOBr⁻ + Br (X = Br)", "note": "The methods disagree on the spin of TeOBr⁻: the triplet is lower in r²SCAN-D4, by up to 0.09 eV. The relaxed TeOBr⁻ is taken as the singlet in every method.", "ωB97M-V": -0.35, "PBE0-D3(BJ)": -0.07, "r²SCAN-D4": 0.04, "B2GP-PLYP-D3(BJ)": -0.18, "CCSD(T)": -0.24}, {"member": "e⁻ + TeO(OH)2 → TeO(OH)⁻ + OH (X = OH, hydroxo)", "ωB97M-V": 1.47, "PBE0-D3(BJ)": 1.47, "r²SCAN-D4": 1.55, "B2GP-PLYP-D3(BJ)": 1.5, "CCSD(T)": 1.57}], "agreement": {"margin": 0.05, "all methods": {"on_each_member's_sign": {"agree": 3, "disagree": 0, "too_close_to_tell": 1}, "on_each_pair's_order": {"agree": 6, "disagree": 0}}, "PBE0-D3(BJ) against ωB97M-V": {"on_each_member's_sign": {"agree": 4, "disagree": 0}, "on_each_pair's_order": {"agree": 6, "disagree": 0}, "mean_difference": 0.105, "mean_absolute_difference_as_percent_of_the_mean_size": 10.4, "mean_absolute_difference_in_changes_between_members_as_percent_of_their_mean_size": 12.1}, "r²SCAN-D4 against ωB97M-V": {"on_each_member's_sign": {"agree": 3, "disagree": 0, "too_close_to_tell": 1}, "on_each_pair's_order": {"agree": 6, "disagree": 0}, "mean_difference": 0.237, "mean_absolute_difference_as_percent_of_the_mean_size": 22.4, "mean_absolute_difference_in_changes_between_members_as_percent_of_their_mean_size": 11.5}, "B2GP-PLYP-D3(BJ) against ωB97M-V": {"on_each_member's_sign": {"agree": 4, "disagree": 0}, "on_each_pair's_order": {"agree": 6, "disagree": 0}, "mean_difference": 0.07, "mean_absolute_difference_as_percent_of_the_mean_size": 6.6, "mean_absolute_difference_in_changes_between_members_as_percent_of_their_mean_size": 5.2}, "CCSD(T) against ωB97M-V": {"on_each_member's_sign": {"agree": 4, "disagree": 0}, "on_each_pair's_order": {"agree": 6, "disagree": 0}, "mean_difference": 0.103, "mean_absolute_difference_as_percent_of_the_mean_size": 9.6, "mean_absolute_difference_in_changes_between_members_as_percent_of_their_mean_size": 3.7}}}]}